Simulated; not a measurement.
{"formula": "RhSbS", "space_group": "P2_13", "property": "effective masses", "method": {"name": "r²SCAN without spin–orbit coupling or phonons, as the bare bands' conductivity masses, averaged over each edge's carriers at 300 K", "program": "Our DFT code and BoltzTraP2 26.3.1", "known_error": "We have no test on the edges of a gap that may lie between d levels, whose masses depend strongly on the functional."}, "notes": ["The distance to the next band is the least at one k-point, among the states within 0.1 eV of the edge.", "Spin–orbit coupling on its heavy atoms can change the masses markedly.", "Coordinates of k are in the reciprocal axes of the conventional cell."], "caution": "The crystal's structure or ground state is in some doubt; see the notes after the results.", "values": {"electron_mass_mₑ": 2.2, "electron_density_of_states_mass_mₑ": 6.6, "effective_density_of_conduction_states_at_300_K_per_cm3": 4.2e+20, "conduction_bottom_at": "near k = (0.2, 0, 0)", "distance_to_the_next_conduction_band_eV": 0.0, "hole_mass_mₑ": 0.47, "hole_density_of_states_mass_mₑ": 2.4, "effective_density_of_valence_states_at_300_K_per_cm3": 9.5e+19, "valence_top_at": "near k = (0.38, 0.35, 0)", "distance_to_the_next_valence_band_eV": 0.12}, "structure": {"cell": {"a": 6.07}, "sites": [["Rh", "4a", 0.261, 0.261, 0.261], ["Sb", "4a", 0.6296, 0.6296, 0.6296], ["S", "4a", 0.8674, 0.8674, 0.8674]], "relaxed_in": "r²SCAN", "starting_structure": "a calculated one from the Materials Project"}, "ground_state": {"method": "r²SCAN", "program": "our DFT code", "energy_above_hull_meV_per_atom": 0, "magnetic_order": "none"}, "notes_on_the_results": {"notes": ["The remaining notes are on the crystal's structure and ground state.", "Only estimates put some other structures of this formula higher, so one may still be lower. They rest partly on a stored DFT result in VASP's r²SCAN+D3, shifted by a fit to the scale of our DFT code's r²SCAN, and partly on a structure that a learned potential relaxed, and DFT didn't.", "Without spin–orbit coupling, a narrow gap in r²SCAN of a compound of Sb, Te, Hg or Tl can be too wide as well as too narrow."]}, "run_times": {"this_property": ["Our DFT code, r²SCAN single point with band energies, 2 runs (12 atoms, 54 k-points): 13 s (bands at 1 k-point) and 18 s (bands at 22 k-points) on 4 vCPUs.", "Our DFT code, r²SCAN single point with band energies, 5 runs (12 atoms, 54 k-points): from 25 s (bands at 139 k-points) to 49 s (bands at 320 k-points) on 16 vCPUs, summing to 3.0 min.", "BoltzTraP2, band interpolation and Boltzmann transport (12 atoms, 8 bands, 619 irreducible k-points): 17 s on 4 vCPUs (AMD EPYC).", "Together these used 51 vCPU-minutes."]}}